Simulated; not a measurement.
{"formula": "La2Mn2Si2C", "space_group": "C2/m", "property": "plasma frequency and Fermi velocity", "method": {"name": "r²SCAN", "program": "The DFT code and BoltzTraP2 26.3.1", "known_error": "In our tests on 28 metals, its plasma frequencies missed the measured ones by 13% in the median and were mostly too high, most of all in the magnets Fe and FeSn, at 1.7 and 2.6 times the measured."}, "notes": ["BoltzTraP2 interpolated the bands from 1628 irreducible k-points. The sums over the Fermi surface are at 300 K, without spin–orbit coupling. The plasma frequency is Drude's, unscreened. All electrons are taken to have one mean free path λ, which isn't calculated. Correlations that make electrons heavier are left out.", "These are the figures of the magnetic order that is given, and can change much with that order.", "The remaining notes are on the crystal's structure and ground state.", "r²SCAN can give a metal moments that are too large, or that the real one lacks, and can choose the wrong order."], "structure": {"cell": {"a": 11.257, "b": 4.09, "c": 7.233, "beta": 126.89}, "sites": [["La", "4i", 0.4393, 0, 0.6982], ["Mn", "4i", 0.1923, 0, 0.081], ["Si", "4i", 0.171, 0, 0.724], ["C", "2a", 0, 0, 0]], "relaxed_in": "r²SCAN", "starting_structure": "a calculated one, made by putting other elements into a structure from the Materials Project or the Crystallography Open Database and relaxing it with the learned potential PET-OMat"}, "values": {"plasma_frequency_eV": 1.62, "rms_fermi_velocity_1e5_m_per_s": 2.03, "resistivity_times_mean_free_path_1e-16_ohm_m2": 41.2, "lowest_plasma_frequency_eV": 1.56, "highest_plasma_frequency_eV": 1.71, "resistivity_times_mean_free_path_along_best_axis_1e-16_ohm_m2": 36.1, "resistivity_times_mean_free_path_along_worst_axis_1e-16_ohm_m2": 45.0}, "ground_state": {"method": "r²SCAN", "program": "dft", "energy_above_hull_meV_per_atom": 30, "magnetic_order": "antiferromagnetic"}, "notes_on_the_results": {"notes": ["The plasma frequency is 1.71 eV at 4° from a, 1.58 at 4° from the normal to the ab plane and 1.56 along b, with a root mean square of 1.62. On their own k-mesh, these sums have 0.46 states per eV and atom at the Fermi level.", "The resistivity times λ is 36.1 × 10⁻¹⁶ Ω m² at 9° from a, 43.8 along b and 45.0 at 9° from the normal to the ab plane, with a harmonic mean of 41.2."]}, "run_times": {"this_property": ["r²SCAN single point with band energies, 9 runs (14 atoms, 320 k-points, spin-polarised): from 29 s (bands at 84 k-points) to 64 s (bands at 576 k-points) on 16 vCPUs (AMD EPYC), summing to 7.2 min.", "BoltzTraP2, band interpolation and Boltzmann transport, 4 runs (14 atoms, 12 bands): from 5 s (84 irreducible k-points) to 22 s (1,628 irreducible k-points) on 4 vCPUs (AMD EPYC), summing to 38 s.", "Together these used 2.0 vCPU-hours."]}}